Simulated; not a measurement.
{"formula": "SbF3", "space_group": "Pnma", "property": "relaxed structure and formation energy", "method": {"name": "r²SCAN+rVV10", "program": "our DFT code", "known_error": "On crystals of molecules or chains in our tests, it missed measured formation enthalpies by 0.07 eV per atom and volumes by 3% on average; but in 131 F-rich crystals, r²SCAN+rVV10, mostly without a U, made every volume smaller than the measured one, by 6% on average. Its competing phases and elements may have used any of our builds. Put on one zero, their energies agreed within 0.13 meV per atom in nine of ten, but about one magnetic run in fifty ended in another state."}, "notes": ["The values with spin–orbit coupling rest on a further run, with no atom moved. All the others leave it out. In our tests on six compounds, our DFT code and VASP differed by 0.01 eV per atom on average in the coupling's effect on the formation energy.", "The hull is built from a list of measured and predicted phases of these elements, in the same method. Most of those were relaxed by a learned potential and then loosely by DFT, which in a few left the potential's cell as it was.", "A label such as F1 counts that element's sites, in the structure's order.", "The formation energy is relative to rhombohedral Sb and F₂ molecules.", "The gap of a halide in r²SCAN+rVV10 is typically 25 to 35% too narrow, by our tests."], "caution": "Some of these results are doubtful; see the notes after them.", "structure": {"cell": {"a": 7.604, "b": 7.364, "c": 4.358}, "sites": [["Sb", "4c", 0.0534, 0.25, 0.0469], ["F", "4c", 0.4866, 0.25, 0.8943], ["F", "8d", 0.1411, 0.5734, 0.9046]], "relaxed_in": "r²SCAN+rVV10", "before_relaxation": {"source": "a guess, made by putting other elements into another crystal's structure, and relaxing or resizing it with learned potentials", "space_group": "Pnma", "cell": {"a": 7.104, "b": 7.199, "c": 5.029}, "sites": [["Sb", "4c", 0.0607, 0.25, 0.0251], ["F", "4c", 0.4595, 0.25, 0.8329], ["F", "8d", 0.145, 0.5672, 0.8837]]}}, "values": {"formation_energy_eV_per_atom": -2.505, "energy_above_hull_meV_per_atom": 5, "cohesive_energy_eV_per_atom": 3.87, "band_gap_eV": 5.44, "gap_is_direct": false, "least_direct_gap_eV": 5.45, "density_g_per_cm3": 4.87, "volume_Å3_per_atom": 15.25, "magnetic_order": "none", "formation_energy_with_spin_orbit_eV_per_atom": -2.493, "band_gap_with_spin_orbit_eV": 5.38, "least_direct_gap_with_spin_orbit_eV": 5.4, "dimensions_of_bonding": 1, "is_polar": false, "nearest_neighbours_Å": {"Sb–F": 1.98}, "neighbours": {"Sb": "6 F (3 at 1.98 to 1.99 and 3 at 2.49 to 2.55 Å) [SbF₃ trigonal pyramid]", "F1": "2 Sb at 1.99 and 2.49 Å (153° apart)", "F2": "2 Sb at 1.98 and 2.55 Å (113° apart)"}, "shortest_distances_of_other_pairs_Å": {"Sb–Sb": 3.79}, "lowest_mixture_of_other_formulas": [{"formula": "Sb2F7", "space_group": "P2_1/m", "share_of_atoms": 0.964, "formation_energy_eV_per_atom": -2.521, "structure_is_from": "the Materials Project"}, {"formula": "Sb", "share_of_atoms": 0.036}], "energy_above_that_mixture_meV_per_atom": -74}, "measured": ["Measured on SbF3 (Ama2): cohesive energy 352 kcal/mol (298 K).", "Measured on SbF3 (Ama2): cohesive energy 3.66 eV per atom (heats of formation).", "Measured on SbF3 (orthorhombic, Ama2): density 4.38 g/cm³ (298 K).", "Measured on SbF3 (Ama2): density 4.38 g/cm³.", "Measured on SbF3 (orthorhombic, Ama2): density 4.379 g/cm³ (294 K).", "Measured on SbF3 (Ama2): formation enthalpy -217.2 kcal/mol (298 K).", "Measured on SbF3 (Ama2): formation enthalpy -210.6 kcal/mol.", "Measured on SbF3 (Ama2): optical gap 4.3 eV (UV-vis-NIR absorption edge).", "Measured on SbF3 (Ama2): volume 16.76 Å³/atom (diffraction)."], "notes_on_the_results": {"notes": ["DFT reaches this structure both by itself and after a learned potential has taken the relaxation's first steps. No distortion of lower symmetry was looked for, except any that an order of spins or orbitals brings, so the crystal may be unstable against one.", "The crystal's relaxation moved far from the starting structure.", "Through its 6 F, Sb shares edges with 2 Sb, and corners with 2 Sb (Sb–F–Sb 153°).", "The strongest bonds, judged by their lengths, form chains, and the shortest contact between those is F–F at 2.54 Å.", "The crystal lies 5 meV per atom above another structure of this formula, a measured one (COD 1527327) in space group Ama2. That structure has a formation energy of −2.510 eV per atom and 15.5 Å³ per atom, and is listed with 8 atoms in its primitive cell. On its own mesh of k-points, that structure's gap is 5.1 eV in r²SCAN+rVV10.", "No moments survive from a start with parallel spins.", "The band gap is indirect, from a point near k = (0.5, 0.25, 0.5) to the zone-boundary point k = (0.5, 0, 0.5). At their nearest, the two edges' k-points lie 0.21 Å⁻¹ apart. The least direct gap lies at the zone-boundary point k = (0.5, 0, 0.5). Here k is in the reciprocal axes of the conventional cell."]}, "run_times": {"relaxation_and_ground_state": ["The learned potential PET-MAD, first guess at the structure, which DFT may not use (16 atoms): 14 s on 4 vCPUs (AMD EPYC).", "Our DFT code, r²SCAN+rVV10 single point, 3 runs (16 atoms): from 8 s (24 k-points) to 18 s (48 k-points, spin-polarised) on 4 vCPUs (AMD EPYC), summing to 41 s.", "Our DFT code, r²SCAN+rVV10 relaxation, 2 runs (16 atoms): 8 s (160 k-points, 2 steps) and 11 s (45 k-points, 10 steps) on 16 vCPUs (AMD EPYC).", "Our DFT code, r²SCAN+rVV10 relaxation, 2 runs (16 atoms, 24 k-points): 15 s (8 steps) and 19 s (7 steps) on 4 vCPUs (AMD EPYC).", "Our DFT code, r²SCAN+rVV10 single point with band energies, 2 runs (16 atoms, 54 k-points): 6 s (bands at 30 k-points) and 7 s (bands at 69 k-points) on 16 vCPUs (AMD EPYC).", "Our DFT code, r²SCAN+rVV10 single point with band energies (16 atoms, 54 k-points, bands at 10 k-points): 11 s on 4 vCPUs (AMD EPYC).", "Our DFT code, r²SCAN+rVV10+SOC single point with band energies (16 atoms, 24 k-points, bands at 14 k-points): 9 s on 16 vCPUs (AMD EPYC).", "Together these used 18 vCPU-minutes."]}}